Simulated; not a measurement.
{"reaction": "W(NtBu)2H2 → W(NtBu)2H + H", "what": "Loss of H from bis(tert-butylimido)dihydridotungsten as a radical, in the gas", "ligands": {"NtBu": "tert-butylimido"}, "about": "Each species is calculated as one uncharged molecule in vacuum, in its lowest form found, whatever its form in a real solid, liquid or vapour. Molecules are chosen to fill series, and some have never been made.", "series": ["Loss of X from W(NtBu)2X2 as a radical, in the gas"], "method": {"program": "The DFT code, in Gaussian basis sets, with all electrons and scalar relativity (X2C).", "structures": "Shapes, conformers and spins were searched with the learned potential OrbMol-v2. The lowest few of each spin were then relaxed in PBE0-D3(BJ), which also gave the harmonic vibrations. That used x2c-TZVPPall on C and H, and the energies' basis on other atoms.", "energies": "Single points on those structures, each with a search for lower electronic states, in x2c-TZVPPall (quadruple zeta from K on) with added diffuse functions, and with no counterpoise correction. Open shells are unrestricted, and so is a singlet where that lowers it. Each species has the spin that is lowest in ωB97M-V, which is the main method. ωB97M(2) is a double hybrid. Its second-order term can fail badly for a partly filled d shell, above all in the first row.", "CCSD(T)": "On restricted Hartree–Fock orbitals, in x2c-TZVPPall, plus MP2's change on going to x2c-QZVPPall with added diffuse functions. Hf to Hg instead have cc-pwCVTZ-PP and cc-pwCVQZ-PP, with core potentials. The valence is correlated, with any shells just under it, and the rest is frozen. It isn't extrapolated to a complete basis.", "thermal_terms": "An ideal gas at 1 bar, of rigid rotors with PBE0-D3(BJ)'s unscaled harmonic vibrations. The entropy of modes under about 100 cm⁻¹ is damped by Grimme's formula. Only one conformer counts, so entropies and free energies of floppy molecules are rough. All the methods share these terms, and the spin–orbit shift.", "charges_and_bond_orders": "Intrinsic charges and spin populations come from the DFT code's own form of intrinsic atomic orbitals, and bond orders are Wiberg–Mayer indices in similar orbitals.", "spin_orbit_coupling": "Its shift is that of self-consistent two-component PBE0, in a triple-zeta basis with spin–orbit core potentials on heavy atoms. A light degenerate radical has its first-order lowering instead, and a free F, Cl or Br atom has its hydride's shift plus that lowering (an atom's from the DFT code's built-in PBE atom)."}, "check_against_measurements": "This reaction counts as unchecked, as the check had too few cases like it. On 30 measured transition metals' bond enthalpies (nearly all to F, Cl or methyl, and none of them to Zr or Hf), ωB97M-V is off by a mean of 18 kJ/mol (4.8%), and passes the marks that were set beforehand.", "check_of_the_search": "Of 139 random reactions that were searched again, with 2.5 times the effort and other random starts, 0 of 263 species and 2 of 32 saddles came out over 4 kJ/mol lower. The largest fall in a barrier was 41 kJ/mol (13%). The reaction enthalpies moved by a mean of 0.1 kJ/mol (0.04%). That leaves out 1 whose repeat hadn't ended.", "products_less_reactants": {"enthalpy_at_298_K_kJ_per_mol": {"ωB97M-V": 338.9, "PBE0-D3(BJ)": 330.2, "r²SCAN-D4": 334.4, "ωB97M(2)": 342.6, "CCSD(T)": 340.2}, "agreement": "The 5 values agree on its sign. They span 12 kJ/mol, or 4% of ωB97M-V's.", "its_parts_kJ_per_mol": {"ωB97M-V electronic energy": 355.8, "spin–orbit shift": -1.4, "PBE0-D3(BJ) zero-point energy": -21.1, "heating to 298 K": 5.6}, "PBE0-D3(BJ)_entropy_at_298_K_J_per_mol_K": 124, "ωB97M-V_Gibbs_energy_at_1_bar_kJ_per_mol": {"298 K": 302, "500 K": 276, "700 K": 250}, "D3(BJ)_dispersion's_part_of_PBE0's_value_kJ_per_mol": 3.0}, "the_broken_bond_in_PBE0-D3(BJ)": {"ligand": "H", "distances_Å": {"W–H": 1.733}, "bond_order": 0.78, "relaxed_force_constant_N_per_m": 213, "ligand's_intrinsic_charge_e": -0.28, "ligand's_Bader_charge_e": -0.43, "electronic_energy_to_part_the_unrelaxed_fragments_kJ_per_mol": 348, "their_relaxation_afterwards_kJ_per_mol": {"the rest": -2, "the ligand": 0}}, "ceilings_on_the_rate": {"method": "A rough ceiling, as no path was searched: the equilibrium constant, times the rate at which the two products would rejoin if every collision of hard spheres 5 Å across did so, and at most kT/h. A barrier to rejoining, a change of spin or the need to line up makes the real rate lower, perhaps by powers of ten. It's the forward rate alone, in the high-pressure limit, so a small molecule at a reactor's pressure can be far slower, and a surface far faster. The rates aren't checked against measurements, and an error of 10 kJ/mol changes one 8-fold at 300 °C. The methods share their entropies, whose error can be tenfold too, and isn't in the spread.", "200 °C": {"log10_of_the_rate_per_s": {"ωB97M-V": -20.3, "PBE0-D3(BJ)": -19.3, "r²SCAN-D4": -19.8, "ωB97M(2)": -20.7, "CCSD(T)": -20.4}, "spread_across_methods_in_powers_of_ten": 1.4, "in_ωB97M-V": {"set_by": "the products' parting", "ΔH_kJ_per_mol": 341, "log10_of_the_prefactor_of_exp(−ΔH/RT)_per_s": 17.3}}, "300 °C": {"log10_of_the_rate_per_s": {"ωB97M-V": -13.8, "PBE0-D3(BJ)": -13.0, "r²SCAN-D4": -13.4, "ωB97M(2)": -14.1, "CCSD(T)": -13.9}, "spread_across_methods_in_powers_of_ten": 1.1, "in_ωB97M-V": {"set_by": "the products' parting", "ΔH_kJ_per_mol": 342, "log10_of_the_prefactor_of_exp(−ΔH/RT)_per_s": 17.4}}, "400 °C": {"log10_of_the_rate_per_s": {"ωB97M-V": -9.2, "PBE0-D3(BJ)": -8.5, "r²SCAN-D4": -8.8, "ωB97M(2)": -9.5, "CCSD(T)": -9.3}, "spread_across_methods_in_powers_of_ten": 1.0, "in_ωB97M-V": {"set_by": "the products' parting", "ΔH_kJ_per_mol": 342, "log10_of_the_prefactor_of_exp(−ΔH/RT)_per_s": 17.4}}}, "species": [{"species": "W(NtBu)2H2", "name": "bis(tert-butylimido)dihydridotungsten", "formula": "C8H20N2W", "spin": "singlet", "starts_relaxed": {"by the learned potential": 32, "by DFT, until clearly higher": 2}, "in_PBE0-D3(BJ)": {"bonds_to_the_centre": [{"ligand": "NtBu", "count": 2, "distances_Å": {"W–N": 1.736}, "bond_order": 1.96, "relaxed_force_constant_N_per_m": 778, "ligand's_intrinsic_charge_e": -0.32}, {"ligand": "H", "count": 2, "distances_Å": {"W–H": 1.733}, "bond_order": 0.78, "relaxed_force_constant_N_per_m": 213, "ligand's_intrinsic_charge_e": -0.28}], "angles_degrees": {"H–W–H": [124], "H–W–N": [105], "N–W–N": [114]}, "centre's_charge_e": {"intrinsic": 1.22, "Bader": 2.22}, "dipole_moment_D": 1.85, "highest_filled_level_eV": -7.2, "orbital_gap_eV": 5.22, "zero_point_energy_kJ_per_mol": 703.5, "entropy_at_298_K_J_per_mol_K": 512, "strongest_harmonic_infrared_bands_[cm⁻¹,km/mol]": [[1302, 330], [1929, 179], [1952, 197], [3052, 130], [3140, 119]], "atoms_Å": "W 0.000 0.000 0.000; C 0.435 4.044 0.228; C -0.635 3.053 -0.229; C -1.922 3.270 0.563; C -0.895 3.217 -1.724; N -0.146 1.730 0.033; H 0.099 5.069 0.056; H 0.641 3.918 1.291; H 1.362 3.884 -0.324; H -2.686 2.555 0.257; H -2.304 4.280 0.397; H -1.738 3.138 1.630; H 0.017 3.025 -2.292; H -1.662 2.519 -2.058; H -1.233 4.232 -1.941; C -1.916 -0.584 -3.272; C -2.324 -0.973 -1.853; C -2.707 -2.452 -1.804; C -3.495 -0.116 -1.380; N -1.202 -0.783 -0.979; H -2.748 -0.740 -3.962; H -1.070 -1.187 -3.602; H -1.623 0.466 -3.311; H -3.552 -2.646 -2.467; H -2.985 -2.739 -0.789; H -1.867 -3.072 -2.119; H -3.235 0.943 -1.419; H -3.761 -0.367 -0.352; H -4.367 -0.280 -2.016; H 1.500 -0.304 -0.811; H -0.344 -0.507 1.621"}}, {"species": "W(NtBu)2H", "name": "bis(tert-butylimido)hydridotungsten", "formula": "C8H19N2W", "spin": "doublet", "⟨S²⟩_in_ωB97M-V": 0.757, "starts_relaxed": {"by the learned potential": 32, "by DFT, until clearly higher": 2}, "in_PBE0-D3(BJ)": {"bonds_to_the_centre": [{"ligand": "NtBu", "count": 2, "distances_Å": {"W–N": 1.74}, "bond_order": 1.98, "relaxed_force_constant_N_per_m": 760, "ligand's_intrinsic_charge_e": -0.36}, {"ligand": "H", "count": 1, "distances_Å": {"W–H": 1.738}, "bond_order": 0.76, "relaxed_force_constant_N_per_m": 205, "ligand's_intrinsic_charge_e": -0.31}], "angles_degrees": {"H–W–N": [107, 108], "N–W–N": [115]}, "centre's_charge_e": {"intrinsic": 1.04, "Bader": 1.86}, "centre's_intrinsic_spin_population": 1.04, "dipole_moment_D": 1.24, "highest_filled_level_eV": -5.56, "orbital_gap_eV": 3.47, "zero_point_energy_kJ_per_mol": 682.5, "entropy_at_298_K_J_per_mol_K": 521, "strongest_harmonic_infrared_bands_[cm⁻¹,km/mol]": [[1297, 329], [1914, 195], [3051, 139], [3134, 132], [3139, 118]], "atoms_Å": "W 0.000 0.000 0.000; C 1.810 0.060 -3.414; C 1.815 1.103 -2.298; C 1.030 2.341 -2.725; C 3.252 1.491 -1.950; N 1.214 0.539 -1.124; H 0.789 -0.234 -3.657; H 2.358 -0.830 -3.103; H 2.281 0.462 -4.313; H 1.002 3.072 -1.916; H 1.494 2.804 -3.598; H 0.004 2.073 -2.980; H 3.812 0.615 -1.620; H 3.261 2.228 -1.145; H 3.752 1.917 -2.821; C -3.931 -0.549 -0.970; C -2.731 0.229 -1.508; C -2.386 -0.252 -2.915; C -3.039 1.725 -1.520; N -1.623 -0.010 -0.629; H -3.712 -1.617 -0.944; H -4.172 -0.222 0.043; H -4.804 -0.387 -1.606; H -1.535 0.303 -3.310; H -2.129 -1.313 -2.903; H -3.235 -0.107 -3.587; H -3.270 2.072 -0.513; H -3.894 1.933 -2.168; H -2.179 2.288 -1.886; H 0.030 1.082 1.359"}}, {"species": "H", "name": "hydrogen atom", "formula": "H", "smiles": "[H]", "spin": "doublet", "⟨S²⟩_in_ωB97M-V": 0.75}], "run_times": ["search over shapes, conformers and spins, with the learned potential OrbMol-v2, 2 runs (30 to 31 atoms): 311 to 374 s each on 4 vCPUs (AMD EPYC, Intel Xeon).", "PBE0-D3(BJ) relaxations and vibrations, in the DFT code, 2 runs (30 to 31 atoms): 393 to 989 s each on 16 vCPUs (AMD EPYC).", "single points in four functionals, with PBE0's charges and bond orders, in the DFT code, 2 runs (30 to 31 atoms): 233 to 368 s each on 16 vCPUs (AMD EPYC).", "PBE0-D3(BJ) relaxations and vibrations, in the DFT code (1 atoms): 4 s on 4 vCPUs (Intel Xeon).", "single points in four functionals, with PBE0's charges and bond orders, in the DFT code (1 atoms): 7 s on 4 vCPUs (Intel Xeon).", "PBE0 single points without and with spin–orbit coupling, in the DFT code (31 atoms): 25 s on 16 vCPUs (AMD EPYC).", "CCSD(T) in a triple-zeta basis, and MP2 in a quadruple-zeta one, in the DFT code, 2 runs (30 to 31 atoms): 74 to 204 s each on one H200.", "PBE0 single points without and with spin–orbit coupling, in the DFT code (30 atoms): 262 s on 8 vCPUs (AMD EPYC).", "PBE0 single points without and with spin–orbit coupling, in the DFT code (1 atoms): 3 s on 4 vCPUs (AMD EPYC).", "CCSD(T) in a triple-zeta basis, and MP2 in a quadruple-zeta one, in the DFT code (1 atoms): 2 s on 4 vCPUs (AMD EPYC).", "PBE0-D3(BJ) single points of the two unrelaxed fragments, in the DFT code (30 atoms): 47 s on 8 vCPUs (AMD EPYC)."]}